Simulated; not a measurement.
{"formula": "Mg3Al", "space_group": "P6_3/mmc", "property": "electric field gradients and quadrupole couplings", "method": {"name": "r²SCAN", "program": "dft", "known_error": "In our tests on 74 crystals, 83 quadrupole couplings of various elements lay typically 10% from the measured ones, and within 25% four times in five, though small ones can be far off."}, "notes": ["The gradients are for atoms at rest. Vzz is the tensor's principal value of largest size. A coupling is the size of eQVzz/h, for the isotope's tabulated quadrupole moment Q (Stone, IAEA, INDC(NDS)-0833, 2021)."], "caution": "Some of these results are doubtful; see the notes after them.", "structure": {"cell": {"a": 6.155, "c": 5.023}, "sites": [["Mg", "6h", 0.8304, 0.6608, 0.25], ["Al", "2c", "1/3", "2/3", 0.25]], "relaxed_in": "r²SCAN", "starting_structure": "a calculated one from the Open Quantum Materials Database"}, "values": {"sites": {"Mg": {"Vzz_1e21_V_per_m2": 0.18, "asymmetry": 0.95, "isotope": "25Mg", "quadrupole_coupling_size_MHz": 0.875, "highest_NQR_line_MHz": 0.233}, "Al": {"Vzz_1e21_V_per_m2": 0.02}}}, "ground_state": {"method": "r²SCAN", "program": "dft", "energy_above_hull_meV_per_atom": 19, "magnetic_order": "none"}, "notes_on_the_results": {"notes": ["At Al, a coarser mesh of k-points changes the gradient by 137%.", "By Löwdin's projections, Al's p orbital along the axis of Vzz holds 1.19 electrons, and the two across it 1.18 each on average. These counts move charge from anions to cations, so they compare only between sites with like neighbours, and to about 0.03 electron. In our tests an imbalance of under 0.2 electron followed the gradient poorly.", "At Mg, a coarser mesh of k-points may change the gradient by up to a quarter, or by 0.04 × 10²¹ V/m² where it is small.", "At Al the asymmetry comes out as 0.00, with Vzz along c, and 27Al's coupling and highest NQR line as 0.064 and 0.019 MHz. Only Vzz is given as a value, and it shows only that the gradient is near zero, since in a metal so small a one may be mostly the k-mesh's noise.", "Where the asymmetry is near 1, Vzz's sign and axis say little."]}, "run_times": {"this_property": ["r²SCAN single point with electric field gradients (8 atoms, 2,704 k-points): 6 s on 16 vCPUs (AMD EPYC).", "r²SCAN single point with electric field gradients (8 atoms, 1,573 k-points): 11 s on 4 vCPUs (AMD EPYC).", "r²SCAN single point (8 atoms, 640 k-points): 8 s on 4 vCPUs (AMD EPYC).", "Together these used 2.9 vCPU-minutes."]}}